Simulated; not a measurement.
{"property": "capture of carriers at a defect's level", "host": "crystalline InGaZnO₄, with Ga and Zn ordered in rows", "formula": "InGaZnO4", "space_group": "P2/m", "defect": "Zn on a site of Ga", "symbol": "Zn_Ga", "level": "(0/-1)", "series": ["Capture at the levels of Zn_Ga in crystalline InGaZnO₄, with Ga and Zn ordered in rows", "Capture at the (0/-1) level of Zn_Ga in crystalline InGaZnO₄, with Ga and Zn ordered in rows, alone and with a neighbouring defect", "Capture at the (0/-1) level of defects on a site of Ga in crystalline InGaZnO₄, with Ga and Zn ordered in rows", "Capture at the (0/-1) level of Zn on a cation's site, in several hosts"], "method": "Every value is calculated by DFT, and not measured, in our plane-wave PAW DFT code. Each is under its method's name: the screened hybrid HSE06; DD-r²SCAN, which is r²SCAN with a share of 1/ε∞ = 0.247 of unscreened exact exchange; the middle-range hybrid HISS; or plain r²SCAN, whose gap is too narrow. The cell has 168 sites, on r²SCAN's lattice, with one mean-value k-point and smooth cutoffs centred on 510 eV (HSE06 and HISS) and 540 eV (DD-r²SCAN and r²SCAN). Each charge's start came from a search of many sites, shapes and spins in r²SCAN and HSE06, on an earlier build. HSE06 relaxed those starts. To find two states that a downhill path joins, one charge's structure is then given the other charge and relaxed. Each method relaxed both states at those spins, and followed each along the line through the minima, with closed shells kept unpolarised. Lower electronic states were searched for at both minima's structures, and not at the other points. The points take a looser SCF tolerance than the default, which moved a test's energy by under 0.2 meV. Where the carrier leaves its orbital on the defect, the difference of the two curves is extended as a straight line. Levels have Kumagai and Oba's correction (Phys. Rev. B 89, 195205), and count from that method's own band edges. The ions beyond the cell are added, as a second vibration that a point charge displaces, to the relaxation energies, Huang–Rhys factors, light, barriers and cross-sections. Cross-sections follow Alkauskas, Yan and Van de Walle (Phys. Rev. B 90, 075202), on each method's anharmonic curves. All take HSE06's electron–phonon coupling with the bands within 26 meV of the edge, uncorrected for the cell's charge, and a point charge's Sommerfeld factor at HSE06's harmonic mean mass. That analysis is by our own code. There is no spin–orbit coupling, dispersion term, vibrational entropy or narrowing of the gap by vibrations.", "lab_check": {"result": "This kind missed most of the marks that were set before it was compared with measurements. Only its levels passed. The figures are HSE06's, mostly for Si, Ge and GaN, and no gate oxide or silicon nitride was checked.", "levels": "Passed in HSE06 and DD-r²SCAN, and missed in the other two. 55 of 57 were found, and missed by 0.13 eV on average (10% of the gap), and by up to 0.67. DD-r²SCAN's missed by 0.13, HISS's by 0.18 and r²SCAN's by 0.28. Differences within a host missed by 0.14 eV, which is 90% of their mean size, though those over 0.2 eV had the right sign in 93% of pairs. The only three in oxides (Ga₂O₃ and ZnO) were all about 0.4 eV too shallow (34 to 71% of their depth). HSE06's gaps of GaN and AlN are 8% too narrow, and the other hybrids' 5 to 16% too wide. Oxides' gaps may be further off.", "relaxation_energies": "Missed. 20 were too large by 0.17 eV on average (53% of the measured mean), as an offset and not a factor, and the other hybrids' were larger still. In GaN about 0.07 eV of that comes from how the measured ones are defined. Changes within a host were good to 28%, and those over 0.1 eV had the right sign in 96% of pairs. Ten phonon energies were 37% too low, largely as they leave out the ions beyond the cell.", "light": "Missed. All 16 energies were too low, by 0.45 eV on average (17%; DD-r²SCAN's missed by 12% and HISS's by 11%) and by up to 1.3 in ZnO, though changes over 0.2 eV within a host all had the right sign. Ten widths in GaN were within 11% on average, but their order was unreliable.", "cross_sections": "Missed badly. 30 of 44 got a value. The 16 that release under three times their relaxation energy were off by a median factor of 10, and by up to 10⁵. The other 14 were off by a median factor of about 6,000, and by up to 10¹⁰ or more, nearly all too low, as were all 7 at attractive centres.", "barriers": "Missed. The cross-sections' own had a value for only 11, which missed by 0.02 eV on average, or as much as their size. Of the 16 classical barriers on the curves, 8 were under 0.1 eV, and the rest were 0.12 to 2.3 eV. So a high barrier or a small cross-section here doesn't show that the real capture is slow."}, "known_error": "A random sample, of 69 levels of 25 defects, was repeated in HSE06 in a cell about twice as large, at one k-point. In gaps over 2 eV the levels moved by 0.3% of the gap on average, the relaxation energies by 1.5% of their mean and the barriers by 5% of theirs. In narrower gaps those were 1.3%, 7% and 27%, the last mostly in a few cases. Cross-sections typically moved under twofold, but at worst by over 10⁵ (in Ge). By the later, fuller set of those repeats, about one in nine distances between the minima, and one in seven Huang–Rhys factors, moved by 10% or more. Searching 26 crossings in all coordinates changed their barriers by about 20% of their mean, and lowered 5 by over 0.1 eV. In a small cell, VASP's HSE06 repeated 172 sums of the two relaxation energies to 0.3% of their mean in the wider gaps, and to 0.5% in the narrower. In one more it ended in another electronic state, and was 55% higher. A barrier that rests on an extended curve is rough. Searching 61 defects again, with three times the random moves, found a lower state at 7 of their 183 stable charges (4%).", "definitions": "Q is the mass-weighted distance along the straight line from the higher charge's minimum (x = 0) to the lower's (x = 1). A charge's relaxation energy is its energy at the other's structure above its own minimum. Its phonon energy is from the cell's curvature along Q about that minimum, and its Huang–Rhys factor counts the phonons in its relaxation. A barrier on the curves is the least classical energy at which the two states meet, with the carrier at its band's edge. Tunnelling or a crossing off the line can make a real activation energy far lower, and a repulsive centre's field adds to it. Marcus's is (released − λ)²/4λ, for the mean relaxation energy λ, where the two are within twofold. A capture is inverted if it releases more than the final charge's relaxation energy. Light's energies are vertical ones, between the level and that band's edge. They're given where they lie in the gap and both charges keep the carrier on the defect, and don't show that it glows. A width is at half height, for a Gaussian. It takes one vibration along the line for all those in the cell, and so is narrower than they would give wherever soft and stiff ones both take part. A cross-section is for direct capture by many phonons alone, into one final structure, and is the coefficient over √(3kT/m), with the density-of-states mass. It leaves out capture through excited or hydrogen-like states, other vibrations, Auger capture and light, so a real one can be far larger. The carrier is taken to be in its band, though many oxides trap holes by themselves. A host's atom between the sites, with an empty site beside it, has sometimes just swung aside by about 1 Å, with its bonds whole. A small v is a vacancy.", "notes_with_values_in_HSE06_unless_they_name_another_method": ["Some of these results are doubtful; see the notes after them."], "band_gap_eV": {"HSE06": 3.02, "DD-r²SCAN": 4.08, "HISS": 4.04, "r²SCAN": 1.79}, "level_above_valence_band_eV": {"HSE06": 0.64, "DD-r²SCAN": 1.27, "HISS": 1.15, "r²SCAN": 0.21}, "distance_between_the_minima_u½Å": {"HSE06": 2.64, "DD-r²SCAN": 2.94, "HISS": 2.98, "r²SCAN": 1.16}, "longest_move_of_an_atom_Å": {"HSE06": 0.13, "DD-r²SCAN": 0.16, "HISS": 0.15, "r²SCAN": 0.12}, "part_of_each_relaxation_energy_from_ions_beyond_the_cell_eV": 0.26, "states": [{"charge": 0, "net_spin_μB": 1, "structure_in_HSE06": "One Zn lies on a 5-fold site of Ga, with 4 O at 1.94 to 1.98 Å.", "relaxation_is_a_rough_one_from_an_extended_curve_in": "r²SCAN", "relaxation_energy_eV": {"HSE06": 0.63, "DD-r²SCAN": 0.9, "HISS": 1.06, "r²SCAN": 0.37}, "phonon_energy_meV": {"HSE06": 26, "DD-r²SCAN": 27, "HISS": 29, "r²SCAN": 28}, "Huang_Rhys_factor": {"HSE06": 18.0, "DD-r²SCAN": 27.0, "HISS": 31.0, "r²SCAN": 7.7}}, {"charge": -1, "net_spin_μB": 0, "structure_in_HSE06": "One Zn lies on a 5-fold site of Ga, with 5 O at 1.98 to 2.33 Å.", "relaxation_energy_eV": {"HSE06": 1.06, "DD-r²SCAN": 1.22, "HISS": 1.31, "r²SCAN": 0.44}, "phonon_energy_meV": {"HSE06": 32, "DD-r²SCAN": 32, "HISS": 33, "r²SCAN": 32}, "Huang_Rhys_factor": {"HSE06": 29.0, "DD-r²SCAN": 34.0, "HISS": 36.0, "r²SCAN": 9.1}}], "electron_capture": {"reaction": "Zn_Ga(0) + e⁻ → Zn_Ga(-1)", "centre": "neutral", "energy_released_eV": {"HSE06": 2.38, "DD-r²SCAN": 2.81, "HISS": 2.9, "r²SCAN": 1.58}, "Marcus's_barrier_eV": {"HSE06": 0.7, "DD-r²SCAN": 0.72, "HISS": 0.62, "r²SCAN": 0.86}, "emitted_light_eV": {"HSE06": 1.33, "DD-r²SCAN": 1.59, "HISS": 1.59, "r²SCAN": 1.15}, "its_width_at_0_K_eV": {"HSE06": 0.5, "DD-r²SCAN": 0.52, "HISS": 0.53, "r²SCAN": 0.38}, "absorbed_light_that_frees_the_carrier_eV": {"HSE06": 3.01, "DD-r²SCAN": 3.71, "HISS": 3.95}, "doubts_on_the_cross_section": "The coupling along the line is very weak, as it is where symmetry forbids it, so other vibrations, or a band just past the edge, may carry the capture. The coupling is that of one of several orbitals of nearly the same energy, so the carrier's own may differ.", "direct_multiphonon_cross_section_at_300_K_cm²": {"HSE06": 1.7e-20, "DD-r²SCAN": 5.8e-22, "HISS": 8.9e-22, "r²SCAN": 2.9e-22}, "its_range_among_the_hybrids_in_decades": 1.5, "in_HSE06": {"coupling_eV_per_u½Å": 0.0039, "coupling_taken_at": "Zn_Ga(-1)", "Sommerfeld_factor_at_300_K": 1.0, "coefficient_at_300_K_cm³_per_s": 4e-13, "cross_section_cm²": {"150 K": 1.2e-21, "450 K": 1.2e-19}, "its_activation_energy_near_300_K_eV": 0.12}}, "hole_capture": {"reaction": "Zn_Ga(-1) + h⁺ → Zn_Ga(0)", "centre": "attractive", "energy_released_eV": {"HSE06": 0.64, "DD-r²SCAN": 1.27, "HISS": 1.15, "r²SCAN": 0.21}, "barrier_rests_on_an_extended_curve_in": "DD-r²SCAN, HISS and r²SCAN", "barrier_on_the_curves_eV": {"HSE06": 0.0, "DD-r²SCAN": 0.03, "HISS": 0.0, "r²SCAN": 0.02}, "Marcus's_barrier_eV": {"HSE06": 0.01, "DD-r²SCAN": 0.01, "HISS": 0.0, "r²SCAN": 0.02}, "emitted_light_eV": {"DD-r²SCAN": 0.37, "HISS": 0.09}, "absorbed_light_that_frees_the_carrier_eV": {"HSE06": 1.69, "DD-r²SCAN": 2.49, "HISS": 2.45, "r²SCAN": 0.65}, "doubts_on_the_cross_section": "The coupling along the line is very weak, as it is where symmetry forbids it, so other vibrations, or a band just past the edge, may carry the capture. An attractive centre often captures much faster through its hydrogen-like states.", "direct_multiphonon_cross_section_at_300_K_cm²": {"HSE06": 2.5e-15, "DD-r²SCAN": 1.1e-15, "HISS": 2.3e-15, "r²SCAN": 2.5e-16}, "its_range_among_the_hybrids_in_decades": 0.4, "in_HSE06": {"coupling_eV_per_u½Å": 0.0019, "coupling_taken_at": "Zn_Ga(0)", "Sommerfeld_factor_at_300_K": 18.0, "coefficient_at_300_K_cm³_per_s": 2.1e-08, "cross_section_cm²": {"150 K": 5.4e-15, "450 K": 1.5e-15}, "its_activation_energy_near_300_K_eV": -0.03}}, "agreement_between_methods": {"the_level_lies": {"in the gap's lower half": "HSE06, DD-r²SCAN, HISS and r²SCAN"}, "the_lower_barrier_on_the_curves_is": {"the hole's": "HSE06, DD-r²SCAN, HISS and r²SCAN"}, "the_electron's_capture_is": {"inverted": "HSE06, DD-r²SCAN, HISS and r²SCAN"}, "the_hole's_capture_is": {"inverted": "HSE06, DD-r²SCAN and HISS", "not inverted": "r²SCAN"}, "range_of_λ_among_the_hybrids_as_percent_of_its_mean": 33}, "atoms_in_HSE06": {"orbital_that_takes_the_carrier": "By Löwdin's projections at x = 0.5 and one k-point, which can make like atoms differ, it has 58% on O5 (mostly p) and 9% on O2 (mostly p), and 4% on the half of the atoms that is furthest from the defect.", "bonds_and_near_distances_that_change_most_Å_from_0_to_-1": ["O5–Zn1 2.527 → 2.325", "Zn3–O5 2.069 → 1.953", "O5–Zn2 2.067 → 1.952", "Ga1–O5 1.940 → 1.849", "O1–Zn1 1.941 → 2.023", "Ga1–O6 1.938 → 1.989"], "columns": "atom | place at x = 0, in Å from the defect's middle | move to x = 1, in Å | moments at x = 0 and 1, in μB | Bader charges likewise", "nearest_atoms": ["Zn1 | 0.00 0.00 0.00 | 0.03 0.01 -0.13 | 0.02 0.00 | 1.34 1.35", "O1 | 0.02 0.01 1.94 | 0.00 0.00 -0.05 | 0.01 0.00 | -1.31 -1.31", "O2 | 1.63 0.94 -0.60 | 0.08 0.04 0.07 | 0.08 0.00 | -1.28 -1.33", "O3 | -1.63 1.02 -0.47 | -0.03 0.02 0.06 | 0.01 0.00 | -1.32 -1.33", "O4 | 0.07 -1.93 -0.48 | 0.00 -0.04 0.05 | 0.02 0.00 | -1.32 -1.33", "O5 | 0.09 0.05 -2.52 | -0.03 -0.01 0.07 | 0.74 0.00 | -0.85 -1.34", "Ga1 | 1.77 1.02 -2.60 | -0.10 -0.06 0.04 | 0.00 0.00 | 2.00 1.99", "Zn2 | -1.74 1.01 -2.64 | 0.09 -0.05 0.01 | 0.01 0.00 | 1.37 1.36", "Zn3 | 0.01 -2.01 -2.64 | 0.00 0.11 0.01 | 0.01 0.00 | 1.37 1.36", "O6 | 1.68 0.97 -4.53 | 0.03 0.01 -0.01 | 0.03 0.00 | -1.32 -1.33", "O7 | -1.67 0.93 -4.64 | -0.03 0.02 -0.02 | 0.03 0.00 | -1.30 -1.31"]}, "curves_in_HSE06": {"columns": "x | Q in u½Å | the cell's energy in eV above its own minimum, of Zn_Ga(0) | of Zn_Ga(-1). Brackets mark a point that the curve leaves out, as one charge's electrons are changing their state there or before it, and a dash one that wasn't obtained.", "points": ["-2.08 | -5.50 | 2.596 | 6.362", "-1.53 | -4.04 | 1.399 | 4.529", "-1.01 | -2.67 | 0.605 | 2.985", "-0.52 | -1.37 | 0.156 | 1.769", "0.00 | 0.00 | 0.000 | 0.797", "0.25 | 0.66 | 0.034 | 0.457", "0.50 | 1.32 | 0.125 | 0.207", "0.75 | 1.98 | 0.248 | 0.053", "1.00 | 2.64 | 0.369 | 0.000", "1.41 | 3.72 | (0.612) | 0.149", "1.82 | 4.80 | – | 0.613", "2.22 | 5.86 | – | 1.414", "2.63 | 6.95 | – | 2.617"]}, "host_crystal": {"primitive_cell_Å": ["6.6346 0.0248 0.0275", "-1.6479 2.8543 0.0000", "1.6985 0.9806 8.6074"], "supercell_matrix": [[-2, -3, 1], [0, 3, -1], [-1, -3, -1]], "nearest_image_Å": 13.2, "means_over_directions_in_r²SCAN": {"optical_permittivity": 4.05, "static_permittivity": 11.9, "mean_longitudinal_optical_phonon_meV": 70}, "masses_of_one_band_and_valley_in_HSE06": {"electron": {"density_of_states": 0.25, "harmonic_mean": 0.25}, "hole": {"density_of_states": 2.1, "harmonic_mean": 1.7}}}, "notes_on_the_results": {"notes_with_values_in_HSE06_unless_they_name_another_method": ["In DD-r²SCAN the carrier changes its orbital on the defect between the minima. The curves keep to one orbital, so barriers beyond that change are less sure."]}, "run_times": ["HSE06 relaxation and search for lower electronic states in our DFT code, 2 runs (168 atoms): 22 to 31 s each on one H200.", "HSE06 relaxation and search for lower electronic states in our DFT code (168 atoms): 23 s on one H100.", "HSE06 in our DFT code: both charges' relaxations, the points of both curves, and the searches for lower electronic states (168 atoms): 206 s on one H200.", "HSE06 relaxation of the perfect supercell, and band edges in the primitive cell, in our DFT code (168 atoms): 20 s on one H200.", "HSE06 electron–phonon couplings with the band edges in our DFT code (168 atoms): 142 s on one H200.", "DD-r²SCAN in our DFT code: both charges' relaxations, the points of both curves, and the searches for lower electronic states (168 atoms): 271 s on one H200.", "DD-r²SCAN relaxation of the perfect supercell, and band edges in the primitive cell, in our DFT code (168 atoms): 27 s on one H200.", "HISS in our DFT code: both charges' relaxations, the points of both curves, and the searches for lower electronic states (168 atoms): 265 s on one H200.", "HISS relaxation of the perfect supercell, and band edges in the primitive cell, in our DFT code (168 atoms): 41 s on one H200.", "r²SCAN in our DFT code: both charges' relaxations, the points of both curves, and the searches for lower electronic states (168 atoms): 702 s on 32 vCPUs (AMD EPYC).", "r²SCAN relaxation of the perfect supercell, and band edges in the primitive cell, in our DFT code (168 atoms): 18 s on 32 vCPUs (AMD EPYC)."]}